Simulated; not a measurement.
{"series": "Core levels after adsorption of CFx on bare Mo(110)", "what_changes": "the number of F", "about": "These values are gathered from the members' own records, and the series may have further members that aren't given here. A pair of members is compared in the methods that have both. The methods disagree on it if two put it in opposite orders, each by more than any stated margin, and it's otherwise too close to tell if one is within that margin. Signs are counted likewise. A percentage is null where the mean size is within the margin. Agreement between methods doesn't show that they're right.", "quantities": [{"quantity": "F 1s binding energy from the Fermi level, in eV", "methods_and_checks": ["Plane-wave PAW DFT in VASP 6.6.1, as the difference of total energies with and without a core hole, corrected on a surface for the hole's periodic images. Each functional takes the same structure, which r²SCAN+rVV10 in our DFT code relaxed, mostly from a learned potential's proposal. Each element's binding energies are tied to one measured line, so the functionals' agreement on their size shows little, and it's their changes between members that test them. The runs have a frozen core, and on our test molecules r²SCAN's 2p shifts of Al, Si, P and S were on average 6 to 7% larger than all-electron PySCF's, by up to 0.6 eV, and some metals' were off by as large a share or more. A small shift whose initial- and final-state parts nearly cancel can be off by a larger one. A member with unlike atoms of an element gives the sort that its note names. Unless the quantity names an element, that atom can be of another element from one member to the next, as the one that binds comes first. Outside metals each face has its own zero, its vacuum level, so a change of binding energy between faces includes that of their potentials, and spectra wouldn't show it as it stands. Members can differ in their site and coverage, and their own records have the known errors."], "members": [{"member": "CF2", "note": "1s of F in CF2, bonded to C, and to Mo of the surface; its sort is unchecked against measurements", "r²SCAN": 686.05, "RPBE": 686.01, "PBEsol": 686.1}, {"member": "CF3", "note": "1s of F in CF3, bonded to C, and to Mo of the surface; its sort is unchecked against measurements", "r²SCAN": 686.36, "RPBE": 686.27, "PBEsol": 686.34}], "agreement": {"margin": 0.1, "all methods": {"on_each_member's_sign": {"agree": 2, "disagree": 0}, "on_each_pair's_order": {"agree": 1, "disagree": 0}}, "RPBE against r²SCAN": {"on_each_member's_sign": {"agree": 2, "disagree": 0}, "on_each_pair's_order": {"agree": 1, "disagree": 0}, "mean_difference": -0.065, "mean_absolute_difference_as_percent_of_the_mean_size": 0.0, "mean_absolute_difference_in_changes_between_members_as_percent_of_their_mean_size": 16.1}, "PBEsol against r²SCAN": {"on_each_member's_sign": {"agree": 2, "disagree": 0}, "on_each_pair's_order": {"agree": 1, "disagree": 0}, "mean_difference": 0.015, "mean_absolute_difference_as_percent_of_the_mean_size": 0.0, "mean_absolute_difference_in_changes_between_members_as_percent_of_their_mean_size": 22.6}}}, {"quantity": "C 1s binding energy from the Fermi level, in eV", "methods_and_checks": ["Plane-wave PAW DFT in VASP 6.6.1, as the difference of total energies with and without a core hole, corrected on a surface for the hole's periodic images. Each functional takes the same structure, which r²SCAN+rVV10 in our DFT code relaxed, mostly from a learned potential's proposal. Each element's binding energies are tied to one measured line, so the functionals' agreement on their size shows little, and it's their changes between members that test them. The runs have a frozen core, and on our test molecules r²SCAN's 2p shifts of Al, Si, P and S were on average 6 to 7% larger than all-electron PySCF's, by up to 0.6 eV, and some metals' were off by as large a share or more. A small shift whose initial- and final-state parts nearly cancel can be off by a larger one. A member with unlike atoms of an element gives the sort that its note names. Unless the quantity names an element, that atom can be of another element from one member to the next, as the one that binds comes first. Outside metals each face has its own zero, its vacuum level, so a change of binding energy between faces includes that of their potentials, and spectra wouldn't show it as it stands. Members can differ in their site and coverage, and their own records have the known errors."], "members": [{"member": "CF2", "note": "1s of C in CF2, bonded to 2 F, and to 3 Mo of the surface; its sort is unchecked against measurements", "r²SCAN": 286.61, "RPBE": 286.6, "PBEsol": 286.8}, {"member": "CF3", "note": "1s of C in CF3, bonded to 3 F, and to Mo of the surface; its sort is unchecked against measurements", "r²SCAN": 289.75, "RPBE": 289.54, "PBEsol": 289.67}], "agreement": {"margin": 0.1, "all methods": {"on_each_member's_sign": {"agree": 2, "disagree": 0}, "on_each_pair's_order": {"agree": 1, "disagree": 0}}, "RPBE against r²SCAN": {"on_each_member's_sign": {"agree": 2, "disagree": 0}, "on_each_pair's_order": {"agree": 1, "disagree": 0}, "mean_difference": -0.11, "mean_absolute_difference_as_percent_of_the_mean_size": 0.0, "mean_absolute_difference_in_changes_between_members_as_percent_of_their_mean_size": 6.4}, "PBEsol against r²SCAN": {"on_each_member's_sign": {"agree": 2, "disagree": 0}, "on_each_pair's_order": {"agree": 1, "disagree": 0}, "mean_difference": 0.055, "mean_absolute_difference_as_percent_of_the_mean_size": 0.0, "mean_absolute_difference_in_changes_between_members_as_percent_of_their_mean_size": 8.6}}}, {"quantity": "shift from the substrate's own line, of a surface atom that the species has changed, in eV", "methods_and_checks": ["Plane-wave PAW DFT in VASP 6.6.1, as the difference of total energies with and without a core hole, corrected on a surface for the hole's periodic images. Each functional takes the same structure, which r²SCAN+rVV10 in our DFT code relaxed, mostly from a learned potential's proposal. Each element's binding energies are tied to one measured line, so the functionals' agreement on their size shows little, and it's their changes between members that test them. The runs have a frozen core, and on our test molecules r²SCAN's 2p shifts of Al, Si, P and S were on average 6 to 7% larger than all-electron PySCF's, by up to 0.6 eV, and some metals' were off by as large a share or more. A small shift whose initial- and final-state parts nearly cancel can be off by a larger one. A member with unlike atoms of an element gives the sort that its note names. Unless the quantity names an element, that atom can be of another element from one member to the next, as the one that binds comes first. Outside metals each face has its own zero, its vacuum level, so a change of binding energy between faces includes that of their potentials, and spectra wouldn't show it as it stands. Members can differ in their site and coverage, and their own records have the known errors."], "members": [{"member": "CF2", "note": "3d5/2 of surface Mo bonded to 10 Mo, and to C of the species; its sort is unchecked against measurements", "r²SCAN": -0.22, "RPBE": -0.24, "PBEsol": -0.25}, {"member": "CF3", "note": "3d5/2 of surface Mo bonded to 10 Mo, and to C of the species; its sort is unchecked against measurements", "r²SCAN": -0.25, "RPBE": -0.27, "PBEsol": -0.27}], "agreement": {"margin": 0.1, "all methods": {"on_each_member's_sign": {"agree": 2, "disagree": 0}, "on_each_pair's_order": {"agree": 0, "disagree": 0, "too_close_to_tell": 1}}, "RPBE against r²SCAN": {"on_each_member's_sign": {"agree": 2, "disagree": 0}, "on_each_pair's_order": {"agree": 0, "disagree": 0, "too_close_to_tell": 1}, "mean_difference": -0.02, "mean_absolute_difference_as_percent_of_the_mean_size": 8.5, "mean_absolute_difference_in_changes_between_members_as_percent_of_their_mean_size": null}, "PBEsol against r²SCAN": {"on_each_member's_sign": {"agree": 2, "disagree": 0}, "on_each_pair's_order": {"agree": 0, "disagree": 0, "too_close_to_tell": 1}, "mean_difference": -0.025, "mean_absolute_difference_as_percent_of_the_mean_size": 10.6, "mean_absolute_difference_in_changes_between_members_as_percent_of_their_mean_size": null}}}]}